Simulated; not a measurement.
{"formula": "Na2WTe4O12", "space_group": "C2/c", "property": "band gap under pressure", "method": {"name": "r²SCAN, from cells of slightly less and more volume with the shape and atoms relaxed, at 0 K", "program": "dft", "known_error": "In our tests of r²SCAN on nine mostly stiff crystals without moments, the gap's dE/d ln V was on average 1.0 eV from the measured one and its dE/dP 7 meV per GPa, though a soft crystal's error per GPa can be many times that."}, "notes": ["The slopes leave out spin–orbit coupling, which can change them.", "The remaining notes are on the crystal's structure and ground state.", "In a wide-gap oxide of Ti, V, Nb, Ta, Mo or W, the gap in r²SCAN is typically 0 to 15% below the measured edge of absorption, by our tests."], "values": {"gap_slope_with_pressure_meV_per_GPa": -104, "gap_slope_with_log_volume_eV": 3.8, "least_direct_gap_slope_with_log_volume_eV": 3.25, "hydrostatic_bulk_modulus_GPa": 36.4}, "structure": {"cell": {"a": 17.386, "b": 5.754, "c": 11.294, "beta": 104.73}, "sites": [["Na", "8f", 0.2117, 0.2347, 0.2661], ["W", "4e", 0, 0.3378, 0.25], ["Te", "8f", 0.0954, 0.2146, 0.5971], ["Te", "8f", 0.1561, 0.3234, 0.936], ["O", "8f", 0.0134, 0.3777, 0.6361], ["O", "8f", 0.0246, 0.1437, 0.1442], ["O", "8f", 0.1092, 0.398, 0.339], ["O", "8f", 0.1596, 0.1484, 0.7533], ["O", "8f", 0.1628, 0.4876, 0.5899], ["O", "8f", 0.2431, 0.0741, 0.0731]], "relaxed_in": "r²SCAN", "starting_structure": "a measured one from the Crystallography Open Database"}, "ground_state": {"method": "r²SCAN", "program": "dft", "energy_above_hull_meV_per_atom": 0, "band_gap_eV": 3.41, "band_gap_with_spin_orbit_eV": 3.33, "magnetic_order": "none"}, "notes_on_the_results": {"notes": ["With 2% less and more volume (steps of 0.02 in ln V), and the shape and atoms relaxed, the pressure changes by +0.80 and −0.66 GPa, which is a bulk modulus of 36.4 GPa. Each 1% of volume changes a by 0.04%, b by 0.50% and c by 0.42%, and the angles too.", "The r²SCAN gap changes by −76 meV when squeezed and by +76 meV when stretched, so dE/d ln V is 3.80 eV and dE/dP is −104.4 meV per GPa.", "The least direct gap changes by −66 meV when squeezed and by +65 meV when stretched, so its dE/d ln V is 3.25 eV and its dE/dP is −89.5 meV per GPa."]}, "run_times": {"this_property": ["r²SCAN relaxation in a fixed cell, 9 runs (38 atoms, 80 k-points): from 41 s (4 steps) to 4.2 min (9 steps) on 16 vCPUs (Intel Xeon), summing to 18 min.", "r²SCAN single point with band energies, 3 runs (38 atoms, 25 k-points, bands at 28 k-points): 23 to 36 s each on 16 vCPUs (Intel Xeon), summing to 85 s.", "Together these used 5.3 vCPU-hours."]}}